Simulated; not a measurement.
{"material": "amorphous SiO₂/largely crystalline HfO₂ with an oxide layer of 50% Dy and 50% P", "family": "dipole layers between amorphous silica and largely crystalline hafnia", "design": {"dopant": "Dy", "codopant": "P", "share": 50}, "added_cations_1e14_per_cm2": {"Dy": 3.63, "P": 3.63}, "method": "Learned potentials made this structure. NEP89 quenched the two films, and PET-MAD relaxed them, and then, with every mass set to 25 u, melted the middle of the stack at 5000 K, held it at 3200 K for 4.5 ps, cooled it to 1400 K in 9 ps and then to 100 K, and relaxed it. r²SCAN in our DFT code at 500 eV (PAW, Γ point, dipole correction) then relaxed it for up to 12 steps, towards 0.12 eV/Å. Atoms tagged 0 stayed where the potentials put them, and those tagged 2 moved as one body. The undoped stacks' and crystalline oxides' values were calculated beforehand in our DFT code, with the same PAW files. A threshold shift is the vacuum step of a blank, which is the same stack with a layer of HfO₂, less this stack's. The learned potential is poor for open 4f shells, so it melted Y in place of Dy, and only the DFT relaxation tells the two apart. There Dy is trivalent, with its 4f electrons held in the core, so their levels are left out of the gap. In trials with P alone, no chain of bonds joined the silica to the hafnia in 3 of 16 cells. The shift of such a cell is that of two separate faces with the oxide between them, and not of a bonded gate stack.", "check_against_measurements": {"summary": "This method missed its check against measured shifts twice. At first, against the stack with no layer, only three of La, Al, Y, Mg and Sc had the right sign, where four were asked. The blank was brought in after that, and Ti, Ta, Sr and three lanthanides were tried, the last with Y standing in for them in the melt. Differences between layers were then 0.32 V off (root mean square), where 0.25 was allowed and predicting no change gives 0.44. Against the blank, ten of the 11 shifts were too negative, and two of the three measured as positive weren't reproduced. The most negative shift was about twice the largest reported for it, and for the four new elements with negative measured shifts, differences were no better than predicting none. So the check supports a large change's direction, and not its size. Most measured doses are unknown, and two values are inferred from abstracts. The other elements, and the gap, thickness and energy, are unchecked.", "properties": {"threshold shift": {"bar": "missed, with differences between layers 0.32 V off, where 0.25 was allowed and predicting no change gives 0.44, and two of three measured positive shifts not reproduced", "least_change_taken_as_resolved": "0.75 V"}}}, "limits": "There is no silicon channel, gate metal or fixed charge, and the layer was put at the interface by hand. The potentials have no explicit long-range electrostatics. PET-MAD's energies favour large dipoles more than r²SCAN's do, so it probably exaggerates differences between layers. The slab's free faces can set its gap. The melt's height is fixed by an assumed volume for each oxide, which the added thickness mostly repeats.", "caution": "Some of these results are doubtful; see the notes after them.", "zero_of_the_shifts": "The blank only adds HfO₂ to HfO₂, which should shift nothing, yet its vacuum step lies 0.26 ± 0.05 V from that of the stack with no layer, for an unknown cause. So the zero of these shifts is unsure by about that much, and those from the blank were mostly more negative than the measured ones. This layer's mean shift is negative from the blank and positive from the stack with no layer, so the calculation doesn't show which way it moves a threshold.", "cells": 128, "threshold_shift_V": {"mean": -0.204, "standard_error": 0.08}, "added_thickness_angstrom": {"mean": 3.204, "standard_error": 0.027}, "slab_gap_r2SCAN_plus_HSE06_opening_eV": {"mean": 4.919, "standard_error": 0.043}, "energy_per_cation_from_crystalline_oxide_eV": {"mean": -0.673, "standard_error": 0.034}, "single_cells_shifts_V": [0.57, -0.64, -0.77, -0.29, -0.12, 0.86, 1.02, -1.18, -0.4, -0.44, -0.26, -0.21, -2.44, -1.52, -1.93, 0.96, -0.44, 0.48, 0.44, -1.5, -0.4, -1.06, 0.21, 1.78, 0.05, 0.77, -0.53, 0.11, -2.5, -0.09, 0.84, -1.6, 0.21, 0.65, -1.02, -1.15, -1.08, 0.16, -0.48, 1.34, -0.99, -0.8, -0.56, -0.17, -0.85, 1.01, -0.71, 0.62, -0.54, -0.16, 1.24, -1.87, 0.56, 0.84, 0.05, 0.93, -0.02, -1.94, -0.88, -0.66, -0.17, 0.29, -0.34, 0.6, 0.03, -0.5, 0.12, 0.63, -0.69, -1.2, -0.32, 0.31, 0.9, 1.13, 0.12, -0.22, -0.65, -1.07, -1.69, 1.25, 1.08, 0.01, -0.24, -0.85, 0.03, 0.69, 0.27, -0.71, 0.48, 0.45, -1.2, 0.79, 0.25, 0.12, 1.03, 0.94, -0.78, -1.86, 0.42, -1.46, 0.04, 0.62, 0.23, -0.22, 2.08, 1.44, -0.09, -0.83, -1.06, -0.05, -0.71, -0.92, 1.15, -1.38, -0.11, -0.48, -0.17, -0.4, -1.0, -1.12, 0.43, -0.82, -1.32, -0.69, -1.38, 0.9, -1.74, 0.03], "report": "Means over 128 cells, each ± its standard error. Learned potentials melted, quenched and relaxed them, and r²SCAN relaxed their middles further.\nThreshold shift from the blank: −0.20 ± 0.08 V. Single cells scatter by 0.90 V, with quartiles of −0.82, −0.17 and +0.46 V.\nThat is a dipole of −0.07 ± 0.03 D for each added cation, counted positive where the hafnia's side is positive.\nFrom the stack with no layer, the shift would be +0.06 ± 0.08 V. The check against measurements didn't settle which zero is better. The two zeros give opposite signs here.\nFormal ionic charges on the same atoms, with no electronic screening, would give −0.15 ± 0.32 V from the blank.\nIn 4 of the cells, HSE06 at fixed atoms moves the shift by −0.00 ± 0.02 V. That isn't included.\nMeasured with Dy alone, in other stacks: about −0.25 V from a 1 nm cap, of which an unknown share reached the interface (Van Elshocht et al., Journal of Vacuum Science and Technology B 27, 209, 2009).\nNo measured shift was compared for P.\nDy: effective coordination number 5.1, with Dy–O bonds of 2.25 Å. Of its oxygens, 27% also bind Si and 49% Hf. Its depths have a standard deviation of 1.9 Å.\nP: effective coordination number 3.9, with P–O bonds of 1.54 Å. Of its oxygens, 14% also bind Si and 49% Hf. Its depths have a standard deviation of 1.4 Å.\nAgainst the stack with no layer, Si–O–Si bridges change by +0.4 ± 0.2 a cell, and oxygens on just one Si by −0.7 ± 0.4. Against the blank, whose HfO₂ itself opens about two bridges, they change by +2.4 ± 0.2 and −4.8 ± 0.4.\nThickness added to the stack with no layer: +3.20 ± 0.03 Å. The melt was held 3.24 Å taller, by an assumed 44.6 Å³ for each added cation with its oxygen, so this thickness mostly repeats an input.\nGap of the whole slab: 4.92 ± 0.04 eV, against 5.09 in the blank. It is r²SCAN's mean of 3.87 eV, plus the 1.04 eV that HSE06 adds in 4 of the cells.\nIn r²SCAN the highest filled state lies 95% on O, with 27% in the two unmelted outer layers. In r²SCAN the lowest empty state lies 49% on Hf, 45% on O, with 67% in the two unmelted outer layers. A state's shares are as our DFT code divides it among the atoms, and another division would give other shares.\nEnergy to take in a cation from Dy₂O₃ (space group 206, relaxed in r²SCAN in VASP) and P₂O₅ (space group 62, relaxed in r²SCAN in VASP): −0.67 ± 0.03 eV. It includes what the fast quench leaves in the glass.\nThe learned potential is poor for open 4f shells, so it melted Y in place of Dy, and only the DFT relaxation tells the two apart. There Dy is trivalent, with its 4f electrons held in the core, so their levels are left out of the gap.\nIn trials with P alone, no chain of bonds joined the silica to the hafnia in 3 of 16 cells. The shift of such a cell is that of two separate faces with the oxide between them, and not of a bonded gate stack.\nr²SCAN's root mean square force on the melted atoms was 0.21 eV/Å before it relaxed them. The largest force left in a cell has a median of 0.11 eV/Å, and is at most 1.50.", "notes_on_the_results": {"known_limit": "Where our DFT code holds a lanthanide's 4f shell in the core, it uses pslibrary's PAW files with an added f projector. That projector was set by agreement with VASP, so a repeat in VASP isn't wholly independent. "}, "run_times": ["melt and quench of 2 cells with the learned potential PET-MAD, 64 runs (168 atoms): 2,572 to 6,268 s each on 4 vCPUs (AMD EPYC, Intel Xeon).", "r²SCAN relaxation in our DFT code, 128 runs (168 atoms): 143 to 1,090 s each on 16 vCPUs (AMD EPYC, Intel Xeon).", "HSE06 single point in our DFT code, 4 runs (168 atoms): 658 to 1,428 s each on 16 vCPUs (AMD EPYC, Intel Xeon)."]}